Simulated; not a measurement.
{"formula": "Na3H2F", "space_group": "P-3m1", "property": "refractive index and optical absorption", "method": {"name": "r²SCAN by independent particles, moved to HSE06's gap, without excitons, local fields, phonons or spin–orbit coupling", "program": "dft", "known_error": "In our tests on 54 crystals with direct gaps over 1.2 eV, it missed the refractive index measured below the gap by 3% on average, while Abbe numbers were about a quarter too high, and absorption near the edge was often only half the measured."}, "notes": ["The onsets rest on HSE06's gap, which is too narrow in such halides, and leave out excitons, which lower a real edge and so take back part of that error. In our tests on five, that gap lay from 1.5 eV under the measured edge of absorption to 0.3 above it.", "Coordinates of k are in the reciprocal axes of the conventional cell.", "The remaining notes are on the crystal's structure and ground state.", "The gap in r²SCAN is typically 20 to 30% too narrow, by our tests."], "structure": {"cell": {"a": 3.333, "c": 8.168}, "sites": [["Na", "1a", 0, 0, 0], ["Na", "2d", "1/3", "2/3", 0.3393], ["H", "2d", "1/3", "2/3", 0.83], ["F", "1b", 0, 0, 0.5]], "relaxed_in": "r²SCAN", "starting_structure": "a calculated one from the Open Quantum Materials Database"}, "values": {"refractive_index_at_long_wavelengths": 1.54, "electronic_permittivity": 2.38, "refractive_index_at_589_nm": 1.57, "refractive_index_at_589_nm_by_polarisation": {"across c": 1.58, "along c": 1.56}, "birefringence_at_long_wavelengths": 0.021, "birefringence_at_589_nm": 0.025, "abbe_number": 25, "onset_of_direct_absorption_at_1_per_μm_eV": 5.93, "onset_above_band_gap_eV": 1.13, "onset_of_direct_absorption_at_10_per_μm_eV": 6.09, "direct_absorption_at_589_nm_per_μm": 0, "efficiency_of_an_ideal_solar_cell_0.5_μm_thick_by_direct_absorption_percent": 0.0}, "ground_state": {"method": "r²SCAN", "program": "dft", "energy_above_hull_meV_per_atom": 5, "magnetic_order": "none"}, "notes_on_the_results": {"notes": ["Every transition is moved up by 0.53 eV, which makes the least direct gap 5.93 eV, as in HSE06. The band gap in HSE06 is 4.79 eV, and without phonons nothing is absorbed between the two.", "The transition across r²SCAN's least direct gap, at a point near k = (0, 0.49, 0.18), is weak: its Kane energy 2|p|²/m is 0.62 eV, as a mean over polarisations (0.93 across c and 0.01 along c). The first transition at that point whose mean Kane energy is 1 eV or more lies 0.33 eV higher.", "Some polarisation reaches 1 per μm at 5.93 eV, and at 6.07 eV all of them do, a spread of 0.14 eV. By axis, it is first reached at 5.93 eV across c and 6.07 eV along c.", "Up to 13 eV, the mean ε₂, smoothed by 0.1 eV, has a peak of 6.7 at 6.9 eV."]}, "run_times": {"this_property": ["HSE06 single point with band energies (6 atoms, 72 k-points, bands at 2 k-points): 5 s on 16 vCPUs (AMD EPYC).", "r²SCAN single point with independent-particle optics (6 atoms, 243 k-points, 36 bands, k·p interpolation between the k-points): 8 s on 4 vCPUs (AMD EPYC).", "r²SCAN single point with independent-particle optics (6 atoms, 243 k-points, 1 k-point for the optics, 12 empty bands): 6 s on 4 vCPUs (Intel Xeon).", "Together these used 2.3 vCPU-minutes."]}}